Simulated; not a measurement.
{"formula": "Sr2GaGeAs", "space_group": "P2_1/m", "property": "band gap", "method": {"name": "HSE06, without phonons or spin–orbit coupling, but for the values that name the coupling", "program": "dft", "known_error": "In our tests on 27 semiconductors to which it gave under 1 eV, HSE06 missed the measured gap by 0.2 eV on average."}, "notes": ["HSE06's band edges were sought on its k-mesh, at points where the ground state's bands lie at or near their edges, and where its own levels pointed to a narrower gap. So a place that symmetry doesn't fix is usually taken from those bands, and is only rough.", "The change that spin–orbit coupling makes to the gap is from HSE06 made self-consistent with it.", "Coordinates of k are in the reciprocal axes of the conventional cell."], "caution": "The crystal's structure or ground state is in some doubt; see the notes after the results.", "values": {"band_gap_eV": 0.29, "gap_type": "indirect", "valence_top_at": "Γ", "conduction_bottom_at": "near k = (0.31, 0.46, −0.22)", "least_direct_gap_eV": 0.75, "least_direct_gap_at": "near k = (0.07, 0, 0.02)", "band_gap_with_spin_orbit_eV": 0.28, "least_direct_gap_with_spin_orbit_eV": 0.75}, "structure": {"cell": {"a": 7.561, "b": 4.265, "c": 9.433, "beta": 107.35}, "sites": [["Sr", "2e", 0.185, 0.25, 0.4066], ["Sr", "2e", 0.2354, 0.25, 0.9636], ["Ga", "2e", 0.4981, 0.25, 0.7321], ["Ge", "2e", 0.688, 0.25, 0.3013], ["As", "2e", 0.8257, 0.25, 0.8232]], "relaxed_in": "r²SCAN+rVV10", "starting_structure": "a calculated one from the Alexandria database"}, "ground_state": {"method": "r²SCAN+rVV10", "program": "dft", "energy_above_hull_meV_per_atom": 88, "band_gap_eV": 0.0, "magnetic_order": "none"}, "notes_on_the_results": {"notes": ["The remaining notes are on the crystal's structure and ground state.", "The ground state's bands, in r²SCAN+rVV10, touch or overlap only slightly, and that functional can close a real gap."]}, "run_times": {"this_property": ["HSE06 single point with band energies, 9 runs (10 atoms): from 17 s (18 k-points, bands at 10 k-points) to 29 s (45 k-points, bands at 14 k-points) on 16 vCPUs (AMD EPYC), summing to 3.5 min.", "r²SCAN+SOC single point with band energies (10 atoms, 48 k-points, with a search for the band edges over many further k-points): 18 s on 16 vCPUs (AMD EPYC).", "HSE06+SOC single point with band energies, 3 runs (10 atoms, 45 k-points): from 91 s (bands at 2 k-points) to 3.7 min (bands at 14 k-points) on 32 vCPUs (AMD EPYC), summing to 7.6 min.", "r²SCAN single point, 2 runs (10 atoms): 8 s (36 k-points) and 17 s (140 k-points) on 4 vCPUs (AMD EPYC).", "r²SCAN single point with band energies (10 atoms, 80 k-points, bands at 142 k-points): 14 s on 16 vCPUs (AMD EPYC).", "r²SCAN single point with band energies, 3 runs (10 atoms, 80 k-points): from 11 s to 17 s (both of those: bands at 15 k-points) on 4 vCPUs (AMD EPYC), summing to 41 s.", "Together these used 5.2 vCPU-hours."]}}